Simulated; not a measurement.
{"formula": "Cs2RbMgF6", "space_group": "Fm-3m", "property": "refractive index and optical absorption", "method": {"name": "r²SCAN by independent particles, moved to HSE06's gap, without excitons, local fields, phonons or spin–orbit coupling", "program": "dft", "known_error": "Our tests don't cover a spectrum that fails its checks."}, "notes": ["Optical spectrum by independent particles, in the DFT code with r²SCAN, without excitons, local fields, phonons or spin–orbit coupling. Every transition is moved up by 0.59 eV, which makes the least direct gap 0.71 eV, as in HSE06. That is also its band gap.", "The remaining notes are on the crystal's structure and ground state.", "By the formula's charges, its anions' p bands have holes, which r²SCAN tends to spread too far. A real crystal would probably trap those, on single anions or between two, and so have a wider gap.", "r²SCAN can choose the wrong magnetic order, or give one to a crystal that really has none."], "caution": "Some of these results are doubtful; see the notes after them.", "values": {"refractive_index_at_589_nm": null, "onset_of_direct_absorption_at_1_per_μm_eV": null}, "structure": {"cell": {"a": 9.276}, "sites": [["Cs", "8c", 0.25, 0.25, 0.25], ["Rb", "4a", 0, 0, 0], ["Mg", "4b", 0.5, 0.5, 0.5], ["F", "24e", 0.2879, 0, 0]], "relaxed_in": "r²SCAN", "starting_structure": "a calculated one from the Alexandria database"}, "ground_state": {"method": "r²SCAN", "program": "dft", "energy_above_hull_meV_per_atom": 67, "magnetic_order": "antiferromagnetic", "kind_of_order_is_decided_in_this_method": false}, "notes_on_the_results": {"notes": ["The unshifted direct gap is under 0.15 eV. The dipoles grow as one over that gap, and a shift doesn't shrink them, so the absorption near the edge can be far too high. So none of the figures in these notes is given as a value.", "The transition across r²SCAN's least direct gap is forbidden or nearly so: its Kane energy 2|p|²/m is under 0.01 eV. No transition at that point up to 3.0 eV higher has a mean Kane energy of 1 eV. But absorption is strong just above that gap, from transitions at other k-points, so this one doesn't describe the edge, which is given no Kane energy.", "Averaged over polarisations, absorption reaches 1 per μm (10⁴ cm⁻¹) at 0.71 eV, which is 0.01 eV above the band gap of 0.71 eV, and 10 per μm at 0.72 eV. At 589 nm (2.10 eV) it is 26 per μm.", "Some polarisation reaches 1 per μm at 0.71 eV, and at 0.80 eV all of them do, a spread of 0.09 eV.", "Up to 8 eV, the mean ε₂, smoothed by 0.1 eV, has peaks of 9.1 at 1.0 eV, 0.36 at 1.6 eV, 1.6 at 2.1 eV and 0.18 at 5.5 eV.", "With the ions held, the mean permittivity is 5.01 in the static limit, for a long-wave index of 2.24 and a birefringence of 0.149. At 589 nm the mean refractive index is 1.21, with a birefringence of 0.218. That photon's energy lies above the direct gap, so the index there is the real part of a complex one, and can change fast with the wavelength. The mean index doesn't rise from 656 nm to 486, where it is 1.42 and 1.19, so it has no Abbe number.", "Sunlight (AM1.5G) offers 60.4 mA/cm² above the band gap of 0.71 eV, of which a film 500 nm thick on a mirror, with no reflection at its front, absorbs 46.6. With only the radiative loss of a perfect absorber with that gap, the film's efficiency would be 18.1%.", "The shift exceeds the gap that it corrects, so the strength of the absorption near the edge is uncertain. In a magnet one shift for all transitions is crude, and those within an ion's own shell, which colour many such crystals, are missing. Its magnetic order, with its orbitals, has less symmetry than the given structure, and so adds to any difference between polarisations. Domains, or warmth, would average that part out.", "The order of its spins splits polarisations that the given structure makes alike, so the spread of the onsets is unsure, and the birefringence may owe something to that order.", "The remaining notes are on the crystal's structure and ground state.", "The magnetic order is undecided, since the lowest states are too close to rank with confidence.", "In its magnetic order, a distortion strains the crystal by up to 0.7%, which is averaged out in the structure that is given."]}, "run_times": {"this_property": ["HSE06 single point with band energies, 2 runs (20 atoms, 25 k-points, spin-polarised): 24 s (bands at 6 k-points) and 41 s (bands at 5 k-points) on 16 vCPUs.", "r²SCAN single point with independent-particle optics (20 atoms, 256 k-points, 156 bands, k·p interpolation between the k-points, spin-polarised): 56 s on 16 vCPUs (Intel Xeon).", "r²SCAN single point with independent-particle optics (20 atoms, 256 k-points, 1 k-point for the optics, 25 empty bands, spin-polarised): 29 s on 16 vCPUs (Intel Xeon).", "Together these used 40 vCPU-minutes."]}}